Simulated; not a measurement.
{"formula": "Ba3(BO3)2", "space_group": "C2/m", "property": "electric field gradients and quadrupole couplings", "method": {"name": "r²SCAN", "program": "dft", "known_error": "In our tests on 74 crystals, 83 quadrupole couplings of various elements lay typically 10% from the measured ones, and within 25% four times in five, though small ones can be far off."}, "notes": ["The gradients are for atoms at rest. Vzz is the tensor's principal value of largest size. A coupling is the size of eQVzz/h, for the isotope's tabulated quadrupole moment Q (Stone, IAEA, INDC(NDS)-0833, 2021). A site's number counts its element's sites in the structure's order.", "The remaining notes are on the crystal's structure and ground state.", "The gap in r²SCAN is typically 20 to 30% too narrow, by our tests."], "caution": "The crystal's structure or ground state is in some doubt; see the notes after the results.", "values": {"sites": {"Ba1": {"Vzz_1e21_V_per_m2": -19.2, "asymmetry": 0.55, "isotope": "137Ba", "quadrupole_coupling_size_MHz": 110, "highest_NQR_line_MHz": 57.5}, "Ba2": {"Vzz_1e21_V_per_m2": 11.0, "asymmetry": 0.18, "isotope": "137Ba", "quadrupole_coupling_size_MHz": 62.9, "highest_NQR_line_MHz": 31.6}, "B": {"Vzz_1e21_V_per_m2": 2.64, "asymmetry": 0.11, "Vzz_axis": "along c", "isotope": "11B", "quadrupole_coupling_size_MHz": 2.59, "highest_NQR_line_MHz": 1.3}, "O1": {"Vzz_1e21_V_per_m2": -5.65, "asymmetry": 0.39, "isotope": "17O", "quadrupole_coupling_size_MHz": 3.5, "highest_NQR_line_MHz": 1.02}, "O2": {"Vzz_1e21_V_per_m2": -5.48, "asymmetry": 0.76, "isotope": "17O", "quadrupole_coupling_size_MHz": 3.39, "highest_NQR_line_MHz": 0.933}}}, "structure": {"cell": {"a": 9.878, "b": 5.462, "c": 7.24, "beta": 117.85}, "sites": [["Ba", "2a", 0, 0, 0], ["Ba", "4i", 0.1989, 0, 0.6708], ["B", "4i", 0.4614, 0, 0.2697], ["O", "4i", 0.3037, 0, 0.1667], ["O", "8j", 0.0433, 0.2816, 0.317]], "relaxed_in": "r²SCAN", "starting_structure": "a calculated one from the Alexandria database"}, "ground_state": {"method": "r²SCAN", "program": "dft", "energy_above_hull_meV_per_atom": 32, "magnetic_order": "none"}, "notes_on_the_results": {"notes": ["By Löwdin's projections, B's p orbital along the axis of Vzz holds 0.56 electrons, and the two across it 0.65 each on average. These counts move charge from anions to cations, so they compare only between sites with like neighbours, and to about 0.03 electron. In our tests an imbalance of under 0.2 electron followed the gradient poorly.", "The remaining notes are on the crystal's structure and ground state.", "The crystal lies 32 meV per atom above another structure of this formula, one from our own calculations in space group C2/c."]}, "run_times": {"this_property": ["r²SCAN single point with electric field gradients (11 atoms, 240 k-points): 15 s on 4 vCPUs (AMD EPYC).", "r²SCAN single point (11 atoms, 240 k-points): 17 s on 4 vCPUs (AMD EPYC).", "Together these used 2.1 vCPU-minutes."]}}